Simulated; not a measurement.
{"formula": "FeNb3Se6", "space_group": "P6_322", "property": "magnetic ground state among collinear orders", "method": {"name": "r²SCAN", "program": "dft", "known_error": "On metals of V to Ni other than oxides and halides in our tests, it told rightly whether a magnet has a net moment or is an antiferromagnet in 82 of 96, made strong magnets' net moments 14% too large on average, and gave moments to 13 of 22 that have no magnetic order. Its competing phases and elements may have used any of our builds. Put on one zero, their energies agreed within 0.13 meV per atom in nine of ten, but about one magnetic run in fifty ended in another state."}, "notes": ["The moments are spins alone, and a site's is that within a sphere whose radius is about 0.4 of its atom's shortest bond.", "Plain r²SCAN's moments in the antiferromagnetic metals that we tested were about right where the measured ones are large, but 1 to 2 μB too high where those are about 2 μB or less. Plain r²SCAN also gives moments, small or large, to many metals that have no magnetic order.", "Without a U, r²SCAN can turn an insulating sulfide or selenide with moments into a metal, as r²SCAN did GaV₄S₈ in our tests, though most such metals had no gap in HSE06 either.", "r²SCAN puts the magnetic metals Cr, Fe and Co too low in energy beside many of their compounds, so this crystal's energy above the hull may be too high."], "caution": "Some of these results are doubtful; see the notes after them.", "values": {"magnetic_order": "antiferromagnetic", "kind_of_order_is_decided_in_this_method": true, "net_moment_μB_per_formula_unit": 0.0, "site_moments_μB": {"Fe": [3.24, -3.24], "Se": [0.03, -0.03]}, "list_of_orders_from_another_structure_or_filling": [{"order": "the ground state's order (spins opposed in 2/3 of the Fe–Fe pairs at 6.08 Å and 2/3 at 7.24 Å)", "energy_meV_per_magnetic_atom": -116}, {"order": "spins opposed in 2/3 of the Fe–Fe pairs at 6.08 Å and half at 7.24 Å", "energy_meV_per_magnetic_atom": -107}, {"order": "spins opposed in 2/3 of the Fe–Fe pairs at 6.08 Å and 1/3 at 7.24 Å", "energy_meV_per_magnetic_atom": -106}, {"order": "spins opposed in none of the Fe–Fe pairs at 6.08 Å and all at 7.24 Å", "energy_meV_per_magnetic_atom": -19.5}, {"order": "parallel spins", "energy_meV_per_magnetic_atom": 0}]}, "structure": {"cell": {"a": 6.053, "c": 12.846}, "sites": [["Fe", "2c", "1/3", "2/3", 0.25], ["Nb", "2a", 0, 0, 0], ["Nb", "4f", "1/3", "2/3", 0.0002], ["Se", "12i", 0.0036, 0.3334, 0.8709]], "relaxed_in": "r²SCAN", "starting_structure": "a calculated one from the Materials Project"}, "ground_state": {"method": "r²SCAN", "program": "dft", "energy_above_hull_meV_per_atom": 5}, "notes_on_the_results": {"notes": ["By their coarse meshes of k-points, the list's energies can be several meV off.", "Spins are opposed in 2/3 of the Fe–Fe pairs at 6.05 Å and in 2/3 at 7.31 Å. The spins form alternating (110) layers, 3.0 Å apart. With its spins parallel, the net moment is 3.51 μB per formula unit, which counts the spin outside the spheres too.", "This is the lowest state found from nine collinear starts. The list's distances and energies, per Fe, are from rougher runs with fewer k-points, on the structure to which parallel spins first relaxed. With the two compared states relaxed and with the full k-points, this state lies 5.6 meV per Fe below parallel spins. The list leaves out further states, from −10.0 up.", "Parallel spins gain 127 meV per Fe on leaving the crystal's symmetry, under which the electrons share a degenerate level's orbitals equally. That comes from filling some of those orbitals rather than others, together with the distortion, and mostly from the filling if the atoms hardly move. The comparison of the orders allows for it.", "In its magnetic order, a distortion shifts atoms by up to 0.02 Å, which is averaged out in the structure that is given.", "The list is from before parallel spins gained 127 meV per Fe, so its differences hold much of that gain, and aren't couplings of the spins."]}}